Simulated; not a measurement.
{"formula": "SiO2", "space_group": "P6_222", "property": "spin–orbit splittings at the band edges", "method": {"name": "r²SCAN with spin–orbit coupling", "program": "dft", "known_error": "In our tests on 11 semiconductors with no atom heavier than tellurium, r²SCAN's split-off energies were typically 5% under the measured ones (in Carrier and Wei, arXiv:cond-mat/0403409), while its gaps are usually too narrow, and its spin splittings have had only one test against measurement (Sakano et al., arXiv:1205.3005)."}, "notes": ["The bands, and so the gap, were made self-consistent with spin–orbit coupling, with no atom moved.", "Coordinates of k are in the reciprocal axes of the conventional cell.", "The remaining notes are on the crystal's structure and ground state.", "A real form can lie above another if it is made at high pressure or temperature. DFT can also misrank two forms, as r²SCAN puts rutile above anatase, and hcp Co above bcc.", "The gap in r²SCAN is typically 20 to 30% too narrow, by our tests."], "caution": "The crystal's structure or ground state is in some doubt; see the notes after the results.", "values": {"r²SCAN_gap_without_the_coupling_eV": 6.29, "r²SCAN_gap_with_the_coupling_eV": 6.29, "valence_top_at": "near k = (0, 0, 0.43)", "conduction_bottom_at": "Γ", "valence_spin_splitting_meV": 12, "conduction_spin_splitting_meV": 0, "conduction_spin_splitting_coefficient_α_eV_Å": "under 0.05"}, "measured": ["Measured on SiO2 (phase not stated): band gap 8.8 eV.", "Measured on SiO2 (phase not stated): band gap 9.0 eV (300 K)."], "structure": {"cell": {"a": 5.06, "c": 5.54}, "sites": [["Si", "3c", 0.5, 0, 0], ["O", "6j", 0.2083, 0.4166, 0.5]], "relaxed_in": "r²SCAN", "starting_structure": "a measured one from the Crystallography Open Database"}, "ground_state": {"method": "r²SCAN", "program": "dft", "energy_above_hull_meV_per_atom": 10, "magnetic_order": "none"}, "notes_on_the_results": {"notes": ["Without the coupling, neither edge is a threefold level that lies clear of the other bands, so no split-off energy is given.", "Spins at the valence edge: the band's two branches lie 12 meV apart. The edge lies 0.083 Å⁻¹ from A, where time reversal makes them meet, and 12 meV higher than the band there. That is more than the splitting, so the edge has been moved by something else, and no Rashba coefficient describes it. Close to A the band's branches part by 2αk, with α of 0.26 eV Å along [0 0 1] and next to nothing across it, which doesn't count as the edge's.", "Spins at the conduction edge: the band's two branches lie within 1 meV of each other. Near Γ they have no splitting that is linear in k, or one with a coefficient under 0.05 eV Å.", "The remaining notes are on the crystal's structure and ground state.", "The crystal lies 10 meV per atom above another structure of this formula, a measured one (COD 9005017) in space group P3_221."]}, "run_times": {"this_property": ["r²SCAN+SOC single point with band energies (9 atoms, 100 k-points, with a search for the band edges): 14 s on 16 vCPUs (AMD EPYC)."]}}